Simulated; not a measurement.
{"formula": "CuInSe2", "space_group": "P-4m2", "property": "Bader charges", "method": {"name": "r²SCAN+rVV10, with Bader's analysis of the density", "program": "our DFT code", "known_error": "In our tests on over 100 crystals, our DFT code's and VASP's mean charges of an element differed by 0.01 e in the median, and by about 0.3 e at most, in perchlorates, where our DFT code's match a calculation with all the electrons."}, "notes": ["A Bader charge is not an oxidation state: in a salt it's usually smaller, and in an alloy it also counts how the atoms share the space.", "Our own script averages the atoms' charges, and gives any maximum of the density on a bond between two like atoms of a non-metal or metalloid to those atoms.", "Electrons between the atoms, as in an electride, count as an atom's unless the density has a maximum there.", "The remaining notes are on the crystal's structure and ground state.", "r²SCAN+rVV10 puts Cu's and Ag's filled d levels too high, so such a compound's gap is typically 0.6 to 1.1 eV too narrow, and can close."], "structure": {"cell": {"a": 4.104, "c": 5.751}, "sites": [["Cu", "1a", 0, 0, 0], ["In", "1c", 0.5, 0.5, 0.5], ["Se", "2g", 0, 0.5, 0.2197]], "relaxed_in": "r²SCAN+rVV10", "starting_structure": "a calculated one from the Alexandria database"}, "values": {"mean_charges_e": {"Cu": 0.41, "In": 1.1, "Se": -0.76}, "mean_basin_volumes_Å3": {"Cu": 15.5, "In": 21.1, "Se": 30.2}}, "ground_state": {"method": "r²SCAN+rVV10", "program": "our DFT code", "energy_above_hull_meV_per_atom": 0, "magnetic_order": "none"}, "run_times": {"this_property": ["Our DFT code, r²SCAN+rVV10 single point with Bader charges (4 atoms, 2,048 k-points): 18 s on 4 vCPUs (AMD EPYC)."]}}